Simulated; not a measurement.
{"formula": "Na2B8O13", "space_group": "P2_1/c", "property": "relaxed structure and ground state", "method": {"name": "vdW-DF3-opt2", "program": "VASP 6.6.1", "in_general": "The crystal is relaxed with density functional theory in VASP, a plane-wave PAW code, using vdW-DF3-opt2, a nonlocal van der Waals functional, with spin. DFT starts from a learned potential's guess (PET-MAD or PET-OMat) where that lies near the starting structure, and from the starting structure too where the guess goes far. A few collinear magnetic orders are tried wherever a moment survives, and the relaxation keeps the starting symmetry unless such an order lowers it. All this is at 0 K, for perfectly ordered crystals, without zero-point energy, spin–orbit coupling or a Hubbard U. VASP gives the energies, forces and stresses, and our own optimiser moves the atoms and the cell, with the stress corrected for the finite cutoff."}, "values": {"volume_Å3_per_atom": 10.35, "density_g_per_cm3": 2.38, "formation_energy_eV_per_atom": -2.526, "band_gap_eV": 5.44, "least_direct_gap_eV": 5.44, "magnetic_order": "none"}, "structure": {"cell": {"a": 8.339, "b": 17.752, "c": 6.497, "beta": 98.21}, "sites": [["Na", "4e", 0.015, 0.1348, 0.3972], ["Na", "4e", 0.4361, 0.5996, 0.4581], ["B", "4e", 0.0359, 0.6721, 0.5221], ["B", "4e", 0.1778, 0.0822, 0.9202], ["B", "4e", 0.1941, 0.0123, 0.576], ["B", "4e", 0.2174, 0.2189, 0.9054], ["B", "4e", 0.2605, 0.5049, 0.7282], ["B", "4e", 0.2713, 0.7456, 0.9614], ["B", "4e", 0.3213, 0.6071, 0.9873], ["B", "4e", 0.46, 0.1997, 0.4394], ["O", "4e", 0.027, 0.1023, 0.0057], ["O", "4e", 0.0513, 0.2308, 0.9051], ["O", "4e", 0.1323, 0.0626, 0.7007], ["O", "4e", 0.1825, 0.6883, 0.4542], ["O", "4e", 0.1839, 0.0352, 0.369], ["O", "4e", 0.2101, 0.6752, 0.9551], ["O", "4e", 0.2525, 0.5576, 0.1336], ["O", "4e", 0.2726, 0.0226, 0.0351], ["O", "4e", 0.2856, 0.1504, 0.9243], ["O", "4e", 0.2975, 0.214, 0.3854], ["O", "4e", 0.3346, 0.5722, 0.7866], ["O", "4e", 0.4377, 0.7421, 0.4775], ["O", "4e", 0.4823, 0.6302, 0.0901]], "relaxed_in": "vdW-DF3-opt2", "starting_structure": "a measured one from the Crystallography Open Database", "before_relaxation": {"space_group": "P2_1/c", "cell": {"a": 8.429, "b": 17.796, "c": 6.542, "beta": 96.49}, "sites": [["Na", "4e", 0.0367, 0.1374, 0.4181], ["Na", "4e", 0.4234, 0.5994, 0.459], ["B", "4e", 0.0231, 0.6733, 0.5148], ["B", "4e", 0.1859, 0.0818, 0.9384], ["B", "4e", 0.199, 0.0115, 0.5938], ["B", "4e", 0.2327, 0.216, 0.9183], ["B", "4e", 0.2561, 0.5058, 0.7429], ["B", "4e", 0.2626, 0.7448, 0.9731], ["B", "4e", 0.3181, 0.6079, 0.9918], ["B", "4e", 0.4724, 0.2023, 0.4463], ["O", "4e", 0.0363, 0.1046, 0.0232], ["O", "4e", 0.0693, 0.2287, 0.9068], ["O", "4e", 0.1474, 0.0622, 0.7236], ["O", "4e", 0.171, 0.691, 0.4608], ["O", "4e", 0.1824, 0.0334, 0.3888], ["O", "4e", 0.2062, 0.6745, 0.969], ["O", "4e", 0.2563, 0.5578, 0.1435], ["O", "4e", 0.2702, 0.0218, 0.0526], ["O", "4e", 0.2964, 0.148, 0.9417], ["O", "4e", 0.3143, 0.2179, 0.403], ["O", "4e", 0.3257, 0.573, 0.7921], ["O", "4e", 0.4237, 0.7405, 0.4891], ["O", "4e", 0.4761, 0.6324, 0.0766]]}}, "measured": ["The calculation began from the structure of COD 8103738 (Zeitschrift fuer Kristallographie (149,1979-) 217 444 2002)."], "notes_on_the_results": {"notes": ["Relaxed Na₂B₈O₁₃: space group P2_1/c, 92 atoms in the primitive cell, 10.35 Å³ per atom, 2.38 g/cm³", "Neighbours: Na1 has 8 O at 2.28 to 2.78 Å. Na2 has 8 O at 2.45 to 2.78 Å. B1, B3, B4, B5, B6 and B8 have 3 O at 1.34 to 1.40 Å. B2 and B7 have 4 O at 1.46 to 1.52 Å. O1, O2, O3, O11, O12 and O13 have 2 B at 1.35 to 1.49 Å (117 to 132° apart) and 1 Na at 2.40 to 2.62 Å. O4, O7 and O8 have 2 B at 1.36 to 1.47 Å (122 to 131° apart) and 2 Na at 2.53 to 2.78 Å. O5 has 2 B at 1.39 and 1.40 Å (121° apart) and 1 Na at 2.28 Å. O6 and O9 have 2 B (1 at 1.34 to 1.35 and 1 at 1.51 to 1.52 Å) (119 to 121° apart) and 1 Na at 2.34 to 2.50 Å. O10 has 2 B at 1.37 and 1.38 Å (127° apart) and 1 Na at 2.75 Å. The shortest Na–B distance is 2.78 Å and Na–Na 3.71 Å.", "Formation energy: −2.526 eV per atom, from bcc Na (space group Im-3m), α-rhombohedral B (space group R-3m) and O₂ molecules.", "Magnetism: no moments survive from a start with parallel spins.", "Band gap (vdW-DF3-opt2): 5.44 eV, direct, at Γ."]}, "run_times": {"this_calculation": ["The learned potential PET-MAD, first guess at the structure, which DFT may not use (92 atoms): 47 s on 4 vCPUs (AMD EPYC).", "VASP, vdW-DF3-opt2 single point, 2 runs (92 atoms): 6.9 min (6 k-points, spin-polarised, light settings) and 16 min (24 k-points) on 32 vCPUs (AMD EPYC).", "The learned potential PET-OMat, finite-difference Hessian to precondition DFT's relaxation (92 atoms): 66 s on 4 vCPUs (AMD EPYC).", "VASP, vdW-DF3-opt2 relaxation (92 atoms, 6 k-points, 6 steps): 28 min on 32 vCPUs (AMD EPYC).", "VASP, vdW-DF3-opt2 single point with band energies (92 atoms, 12 k-points, bands at 47 k-points): 35 min on 32 vCPUs (AMD EPYC).", "Together these used 46 vCPU-hours."]}}